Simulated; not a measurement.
{"formula": "YScPtAu", "space_group": "P4mm", "property": "Mössbauer parameters", "of": {"nucleus": "197Au"}, "method": {"name": "r²SCAN", "program": "dft", "known_error": "Those of linear gold(I) were 11 to 38% too small, and those of square-planar gold(III) up to 1.9 mm/s off, most of all where the measured one is near zero."}, "notes": ["Spin–orbit coupling is left out, which can move the gradients at and beside Pt and Au. In our tests it moved some heavy elements' by next to nothing, and Bi's in Bi₂Se₃ by over half.", "The line was fitted to shifts from −1.47 to +2.45 mm/s, so one outside that range may be further off."], "structure": {"cell": {"a": 3.414, "c": 6.956}, "sites": [["Y", "1a", 0, 0, 0], ["Sc", "1a", 0, 0, 0.4798], ["Pt", "1b", 0.5, 0.5, 0.2651], ["Au", "1b", 0.5, 0.5, 0.715]], "relaxed_in": "r²SCAN", "starting_structure": "a calculated one from the Alexandria database"}, "values": {"sites": {"Au": {"isomer_shift_mm_per_s": null, "quadrupole_splitting_mm_per_s": -0.5, "Vzz_1e21_V_per_m2": -4.74, "asymmetry": 0, "Vzz_axis": "along c (towards a neighbouring Pt)"}}}, "ground_state": {"method": "r²SCAN", "program": "dft", "energy_above_hull_meV_per_atom": 60, "magnetic_order": "none"}, "notes_on_the_results": {"notes": ["The parameters are for atoms at rest. Velocities are for the γ ray of 77.3 keV. The splitting has the sign of eQVzz, for the ground level's tabulated quadrupole moment Q of +547 mb (Stone, IAEA, INDC(NDS)-0833, 2021).", "At Au the isomer shift comes out as +5.74 mm/s.", "By Löwdin's projections in the DFT code, Au's d orbitals hold 9.61 electrons, and dxy + dx²−y² − (dxz + dyz)/2 − dz² is +0.01, with z along the axis of Vzz. These counts move charge from anions to cations, so they compare only between sites with like neighbours, and to about 0.03 electron. A positive imbalance makes Vzz more positive, but uneven p orbitals, which aren't counted, often outweigh it.", "The isomer shift is against a source in Pt, from the density at the nucleus by a straight line that is fitted to the measured shifts of 12 sites. It misses those by nearly a fifth of their range, so the shift isn't given as a value."]}, "run_times": {"this_property": ["r²SCAN single point with electric field gradients (4 atoms, 12,500 k-points): 2.8 min on 4 vCPUs (Intel Xeon).", "r²SCAN single point with electric field gradients on a coarser k-mesh as a check (4 atoms, 4,624 k-points): 83 s on 4 vCPUs (Intel Xeon).", "r²SCAN single point (4 atoms, 2,700 k-points): 31 s on 4 vCPUs (AMD EPYC).", "Together these used 19 vCPU-minutes."]}}